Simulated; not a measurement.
{"formula": "DyRu2SiC", "space_group": "Cmcm", "property": "surface energy and work function", "of": {"face": "(0 0 1)", "termination": "half a plane of DySi, with Ru at 1.37 Å beneath it as cut"}, "method": {"name": "r²SCAN on a slab", "program": "our DFT code", "known_error": "In our r²SCAN tests, work functions were 0.2 eV too low on average and up to 0.7 (37 faces of 16 crystals), and five elements' mean surface energies within 21% of measurement; compounds' are untested."}, "notes": ["The surface stress is rough: in our test on one face of a metal, it went from 0.8 to 1.9 N/m with the mesh and the thickness.", "The cut leaves half of one plane on each side, and a face that ends in a whole plane can have very different values.", "The cut breaks 23.9 Dy–Ru (3.16 to 3.47 Å), 14.3 Ru–Si (2.45 to 2.47 Å), 9.5 Dy–C (2.65 Å), 4.8 Dy–Dy (3.71 Å), 4.8 Dy–Si (3.10 Å) and 4.8 Ru–Ru (2.75 Å) bonds per nm², for the two new faces together.", "The slab is bare and stoichiometric. A learned potential (PET-OMat) chose its cut and starting positions, from which r²SCAN relaxed it. A reconstruction may have been missed, and no other thickness was tried.", "The remaining notes are on the crystal's structure and ground state.", "Dy is calculated as trivalent, with its 4f electrons held in the core, so their moment and levels are left out. Its PAW file is pslibrary's, regenerated with an added f projector that was set by agreement with VASP."], "values": {"surface_energy_J_per_m2": 2.26, "work_function_eV": 3.34, "tensile_surface_stress_averaged_over_directions_N_per_m": 1.6, "outer_atoms_move_out_from_slab_middle_A": {"Dy": -0.29, "Si": -0.27}}, "structure": {"cell": {"a": 3.794, "b": 11.046, "c": 7.105}, "sites": [["Dy", "4c", 0, 0.452, 0.25], ["Ru", "8f", 0, 0.164, 0.0568], ["Si", "4c", 0, 0.7306, 0.25], ["C", "4a", 0, 0, 0]], "relaxed_in": "r²SCAN", "starting_structure": "a calculated one from the Materials Project", "slab": {"atoms": 40, "thickness_A": 14.2, "surface_cell": {"a": 5.84, "b": 7.59, "gamma": 109.0}}}, "ground_state": {"method": "r²SCAN", "program": "our DFT code", "energy_above_hull_meV_per_atom": 0, "magnetic_order_without_4f_moments": "none"}, "notes_on_the_results": {"notes": ["Another cut of this face gives 2.22 J/m², as the mean of its two sides."]}, "run_times": {"this_property": ["The learned potential PET-OMat, first guess at the structure, which DFT may not use (10 atoms): 13 s on 4 vCPUs (AMD EPYC).", "The learned potential PET-OMat, screening and relaxations of candidate slabs, 3 runs (at most 112 atoms): from 32 s (1 face) to 5.4 min (15 faces) on 16 vCPUs (AMD EPYC), summing to 6.8 min.", "Our DFT code, r²SCAN relaxation in a fixed cell (50 atoms, 28 k-points, cell with vacuum, 6 steps): 5 s on one H100 GPU.", "Our DFT code, r²SCAN relaxation in a fixed cell (40 atoms, 35 k-points, cell with vacuum, 7 steps): 97 s on 16 vCPUs (AMD EPYC).", "Our DFT code, r²SCAN single point (50 atoms, 60 k-points, cell with vacuum): 61 s on 16 vCPUs (AMD EPYC).", "Our DFT code, r²SCAN single point, 3 runs: from 80 s (20 atoms, 800 k-points) to 4.8 min (40 atoms, 80 k-points, cell with vacuum) on 4 vCPUs, summing to 9.3 min.", "Our DFT code, r²SCAN relaxation in a fixed cell, 2 runs (cell with vacuum, 5 steps): 44 s (20 atoms, 100 k-points) and 45 s (60 atoms, 24 k-points) on 16 vCPUs.", "Our DFT code, r²SCAN single point, 4 runs: from 11 s (10 atoms, 2,250 k-points) to 2.2 min (60 atoms, 40 k-points, cell with vacuum) on 16 vCPUs, summing to 4.1 min.", "Together these used 4.6 vCPU-hours and 5 s of an H100.", "These runs were for 4 cuts of its faces together."]}}